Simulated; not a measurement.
{"formula": "RbZnMnCl5", "space_group": "C2/c", "property": "relaxed structure and formation energy", "method": {"name": "r²SCAN+U+rVV10 (U = 1.7 eV on Mn)", "program": "dft", "known_error": "On oxides and halides with a U in our tests, it missed measured formation enthalpies by 0.03 eV per atom and volumes by 2% on average. Its competing phases and elements may have used any of our builds. Put on one zero, their energies agreed within 0.13 meV per atom in nine of ten, but about one magnetic run in fifty ended in another state."}, "notes": ["A learned potential took the relaxation's first steps, and DFT finished it. No distortion of lower symmetry was looked for, except any that an order of spins or orbitals brings, so the crystal may be unstable against one.", "The hull is built from a list of measured and predicted phases of these elements, in the same method. Most of those were relaxed by a learned potential and then loosely by DFT, which in a few left the potential's cell as it was.", "The energies of the metals with a U, and of O₂, F₂ and Cl₂, each have a shift that is fitted to measured formation enthalpies.", "A label such as Cl1 counts that element's sites, in the structure's order.", "The formation energy is relative to bcc Rb, hcp Zn, Mn's fitted energy and Cl₂'s fitted energy.", "Our list of phases has no other structure of this formula, so none was compared.", "Its gap is called direct or indirect in the zone of the magnetic cell, which is twice as large as the crystal's primitive cell and folds its bands.", "In our tests on five chlorides and bromides, the gap in r²SCAN with a U was up to 1.5 eV too narrow.", "r²SCAN+U+rVV10 can choose the wrong magnetic order, or give one to a crystal that really has none."], "values": {"formation_energy_eV_per_atom": -1.699, "energy_above_hull_meV_per_atom": 15, "band_gap_eV": 4.17, "gap_is_direct": false, "least_direct_gap_eV": 4.33, "density_g_per_cm3": 3.02, "volume_Å3_per_atom": 26.34, "magnetic_order": "antiferromagnetic", "kind_of_order_is_decided_in_this_method": true, "net_moment_μB_per_formula_unit": 0.0, "dimensions_of_bonding": 3, "is_polar": false, "nearest_neighbours_Å": {"Zn–Cl": 2.26, "Mn–Cl": 2.42, "Rb–Cl": 3.17}, "neighbours": {"Rb": "9 Cl at 3.17 to 3.86 Å", "Zn": "4 Cl (2 at 2.26 and 2 at 2.29 Å) [ZnCl₄ tetrahedron, angles 103 to 114°]", "Mn": "6 Cl (2 at 2.42, 2 at 2.58 and 2 at 2.67 Å) [MnCl₆ octahedron, uneven bonds, angles 85 to 95°]", "Cl1": "2 Mn at 2.42 Å (140° apart) and 1 Rb at 3.19 Å", "Cl2": "1 Zn at 2.26 Å, 1 Mn at 2.58 Å (Zn–Cl–Mn 123°) and 2 Rb at 3.17 and 3.46 Å", "Cl3": "1 Zn at 2.29 Å, 1 Mn at 2.67 Å (Zn–Cl–Mn 137°) and 2 Rb at 3.26 and 3.86 Å"}, "shortest_distances_of_other_pairs_Å": {"Rb–Zn": 3.94}, "lowest_mixture_of_other_formulas": [{"formula": "RbMnCl3", "space_group": "P6_3/mmc", "share_of_atoms": 0.625, "formation_energy_eV_per_atom": -1.933, "structure_is_from": "the Materials Project"}, {"formula": "ZnCl2", "space_group": "P4_2/nmc", "share_of_atoms": 0.375, "formation_energy_eV_per_atom": -1.349, "structure_is_from": "the Materials Project"}], "energy_above_that_mixture_meV_per_atom": 15}, "structure": {"cell": {"a": 8.632, "b": 11.567, "c": 9.094, "beta": 111.83}, "sites": [["Rb", "4e", 0, 0.3475, 0.25], ["Zn", "4e", 0, 0.6882, 0.25], ["Mn", "4a", 0, 0, 0], ["Cl", "4e", 0, 0.0713, 0.25], ["Cl", "8f", 0.111, 0.2027, 0.6074], ["Cl", "8f", 0.1907, 0.4232, 0.9395]], "relaxed_in": "r²SCAN+U+rVV10 (U = 1.7 eV on Mn)", "before_relaxation": {"source": "a calculated one from the Alexandria database", "space_group": "C2/c", "cell": {"a": 8.866, "b": 11.794, "c": 9.271, "beta": 112.49}, "sites": [["Rb", "4e", 0, 0.3424, 0.25], ["Zn", "4e", 0, 0.6895, 0.25], ["Mn", "4a", 0, 0, 0], ["Cl", "4e", 0, 0.0645, 0.25], ["Cl", "8f", 0.1044, 0.2006, 0.6049], ["Cl", "8f", 0.1928, 0.4254, 0.9293]]}}, "notes_on_the_results": {"notes": ["Through its 4 Cl, Zn shares corners with 4 Mn. Through its 6 Cl, Mn shares corners with 4 Zn and 2 Mn (Mn–Cl–Mn 140°). That count leaves out Rb.", "Occupations of the d shells' natural orbitals, out of 1 for each spin, with U = 1.7 eV on Mn: Mn, majority 1.00 × 3, 0.99 × 2 and minority 0.11, 0.07, 0.03 × 2, 0.02."]}, "run_times": {"relaxation_and_ground_state": ["The learned potential PET-OMat, first guess at the structure, which DFT may not use (16 atoms): 10 s on 4 vCPUs (AMD EPYC).", "r²SCAN+U+rVV10 single point, 9 runs (spin-polarised): from 6 s (16 atoms, 18 k-points, light settings) to 38 s (32 atoms, 48 k-points) on 16 vCPUs, summing to 2.3 min.", "r²SCAN+U+rVV10 single point, 3 runs (16 atoms, spin-polarised, light settings): from 8 s to 20 s (both of those: 18 k-points) on 4 vCPUs, summing to 36 s.", "r²SCAN+U+rVV10 relaxation (16 atoms, 24 k-points, spin-polarised, 5 steps): 23 s on 16 vCPUs (Intel Xeon).", "r²SCAN+U+rVV10 single point with band energies, 2 runs (32 atoms, 48 k-points, spin-polarised): 44 s (bands at 16 k-points) and 1.8 min (bands at 62 k-points) on 16 vCPUs (Intel Xeon).", "Together these used 87 vCPU-minutes."]}}